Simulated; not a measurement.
{"formula": "RuAl", "space_group": "Pm-3m", "property": "optical response and colour of a metal", "method": {"name": "r²SCAN", "program": "dft", "known_error": "In our tests on 21 metals, its reflectance near 633 nm missed the measured one by 4 percentage points in the median, but by 19 to 28 in copper, TiN and AuAl₂, and in an earlier test by 38 in VN."}, "notes": ["The spectrum is that of independent particles, without local fields or spin–orbit coupling. The free electrons' damping isn't calculated, but taken as 0.1 eV. The transitions between bands are smeared by 0.1 eV, and their lifetimes, which would smooth peaks and dips, are left out.", "A reflectance is a flat surface's at normal incidence, and the colour is that of its mirror reflection in daylight. They and ε are means over polarisations. The film is free-standing and has that mean ε, and the sunlight is AM1.5G. The sphere is far smaller than the wavelength, and a value for a range is a mean over photon energy. The dip is the lowest clear local minimum from 390 to 750 nm, and its place is only rough.", "The lowest plasmon is taken as the first energy at which ε₁ rises through zero with an ε₂ under 2, or under 5 if that zero is sharp. The strongest peak of energy loss can lie far higher. Over 8 eV ε₁ often grazes zero, so the plasmon can be many eV wide, and another zero could have counted. Its energy hasn't been tested against measurement."], "structure": {"cell": {"a": 2.982}, "sites": [["Ru", "1a", 0, 0, 0], ["Al", "1b", 0.5, 0.5, 0.5]], "relaxed_in": "r²SCAN", "starting_structure": "a measured one from the Crystallography Open Database"}, "values": {"unscreened_plasma_energy_of_free_electrons_eV": 8.01, "lowest_plasmon_eV": 20.77, "interband_onset_eV": null, "reflectance_percent": {"450 nm": 33, "550 nm": 22, "633 nm": 67, "650 nm": 75}, "permittivity_at_633_nm": {"ε1": -4.3, "ε2": 2.6}, "dip_in_reflectance": {"wavelength_nm": 530, "reflectance_percent": 21}, "interband_ε2": {"0.5 eV": 9.6, "0.75 eV": 3.0, "1 eV": 1.7, "1.25 eV": 1.2, "1.5 eV": 0.86, "2 eV": 1.9, "3 eV": 11, "5 eV": 5.7}, "plasmonic_quality_−ε1/ε2_at_633_nm": 1.7, "colour_CIELAB": {"L*": 63, "a*": 34, "b*": -1, "C*": 34}, "sunlight_absorbed_by_an_opaque_piece_percent": 30, "daylight_through_a_10_nm_film_percent": 67, "absorption_of_a_small_sphere_in_water_um2_per_um3": {"400 to 700 nm": 28, "700 to 1350 nm": 2.0}, "mean_interband_ε2_from_800_to_2500_nm": 2.4}, "ground_state": {"method": "r²SCAN", "program": "dft", "energy_above_hull_meV_per_atom": 0, "magnetic_order": "none"}, "notes_on_the_results": {"notes": ["The DFT code found the electrons' ground state again for the spectrum, with its own PAW datasets, at the structure that an earlier build had relaxed. The spectrum's ε₁ includes, at each photon energy, the part from the empty bands above those that are summed, and from the atoms' cores where their datasets allow that.", "The mean ε₁ first rises through zero at 2.19 eV, but with an ε₂ of 3.5 that is too damped to count as a plasmon. With such a loss a zero counts only if its width is under a fifth of its energy, and this one's is 0.44 eV. The lowest zero that is sharp, or has little loss, is the plasmon at 20.77 eV.", "Up to 8 eV, the mean ε₂ of the transitions between bands has local peaks of 12 at 4.2 eV and 11 at 7.1 eV. It is already over 1 at 0.3 eV, the lowest energy that is looked at, so no onset is given. But it falls under 1 higher up. Counting only energies below 5 eV, it stays there longest from 1.39 eV, and that stretch ends at 1.79 eV. A clear window, in which it stays under 1 just above the plasmon, is looked for only where the plasmon lies under 5 eV.", "Between 0.5 and 5 eV, a small sphere of it in water absorbs with its most prominent peak at 1.99 eV, where its cross-section for each volume is 79 μm² per μm³ and ε is −3.7 + 2.7i. The sphere's plasmon needs ε₁ near −3.5 and a small ε₂.", "ε₁ only grazes zero at the plasmon of 20.77 eV, so a small change in ε₁ would remove that crossing. At energies just above the plasmon it stays under 0.01, and it turns negative again at 20.92 eV. Its widest positive stretch after that is from 23.01 eV to the spectrum's end, at 24.00 eV."]}, "run_times": {"this_property": ["r²SCAN single point with independent-particle optics (2 atoms, 2,000 k-points, 15 empty bands, k·p interpolation between the k-points): 22 s on 16 vCPUs (Intel Xeon)."]}}